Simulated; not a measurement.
{"formula": "Cs2ThPuS4", "space_group": "P2/m", "property": "relaxed structure and formation energy", "method": {"name": "r²SCAN+rVV10", "program": "dft", "known_error": "On compounds of Pa to Cm in our tests, with or without rVV10, it missed over 50 measured formation enthalpies by 0.07 to 0.08 eV per atom and 147 volumes by 2.2% on average."}, "notes": ["A learned potential took the relaxation's first steps, and DFT finished it. No distortion of lower symmetry was looked for, except any that an order of spins or orbitals brings, so the crystal may be unstable against one.", "The values with spin–orbit coupling rest on a further run, with no atom moved and the spins started along c. All the others leave it out. With Pa to Cm we haven't tested the coupling's effect on the formation energy against measurement, and it can differ much between functionals and between programs.", "The hull is built from a list of measured and predicted phases of these elements, in the same method. Most of those were relaxed by a learned potential and then loosely by DFT, which in a few left the potential's cell as it was.", "In our tests the cohesive energies of Th to Cm missed by up to 1 eV per atom.", "The density takes Pu's mass number as 244.", "The states at the Fermi level are averaged over about 0.1 eV.", "A label such as Cs1 counts that element's sites, in the structure's order.", "The formation energy is relative to bcc Cs, fcc Th, distorted δ-Pu (not its usual form, antiferromagnetic in r²SCAN+rVV10, unlike the real metal) and orthorhombic S₈.", "Our list of phases has no other structure of this formula, so none was compared.", "A partly filled 5f shell has several states in r²SCAN, and a calculation can end in one that is up to 0.1 eV per atom above the lowest, with another gap and another ranking of the magnetic orders. In our tests, r²SCAN's volumes for metals with moments on plutonium ran from 6% too small to 10% too large.", "The moments on plutonium are the spins alone, without the orbital moment, which opposes the spin and is usually as large or larger. The real moments on plutonium, and their order, may be quite different, and in many such metals they vanish. With five 5f electrons plutonium's real moment is about 1 μB at most, and with six it is zero, so a larger spin here doesn't mean a larger real moment.", "Thorium and plutonium have no stable isotopes, so this crystal is radioactive.", "DFT can miss strong correlation in the 5f bands of plutonium, so the real states at the Fermi level may be quite different.", "r²SCAN+rVV10 can give a metal moments that are too large, or that the real one lacks, and can choose the wrong order."], "caution": "Some of these results are doubtful; see the notes after them.", "values": {"formation_energy_eV_per_atom": -1.973, "energy_above_hull_meV_per_atom": 26, "cohesive_energy_eV_per_atom": 4.96, "band_gap_eV": 0.0, "states_at_fermi_level_per_eV_per_atom": 0.4, "unenhanced_sommerfeld_coefficient_mJ_per_K2_per_mol_of_atoms": 0.94, "density_g_per_cm3": 5.93, "volume_Å3_per_atom": 30.46, "magnetic_order": "antiferromagnetic", "kind_of_order_is_decided_in_this_method": true, "net_moment_μB_per_formula_unit": 0.0, "formation_energy_with_spin_orbit_eV_per_atom": -1.954, "band_gap_with_spin_orbit_eV": 0.0, "states_at_fermi_level_with_spin_orbit_per_eV_per_atom": 0.66, "dimensions_of_bonding": 3, "is_polar": false, "nearest_neighbours_Å": {"Th–S": 2.79, "Pu–S": 2.87, "Cs–S": 3.45}, "neighbours": {"Cs1": "6 S (2 at 3.45 and 4 at 3.48 Å)", "Cs2": "6 S (4 at 3.49 and 2 at 3.53 Å)", "Th": "6 S (2 at 2.79 and 4 at 2.84 Å) [ThS₆ octahedron, angles 85 to 95°]", "Pu": "6 S (4 at 2.87 and 2 at 2.88 Å) [PuS₆ octahedron, angles 84 to 96°]", "S1": "2 Th at 2.84 Å, 1 Pu at 2.88 Å and 3 Cs (1 at 3.45 and 2 at 3.49 Å)", "S2": "1 Th at 2.79 Å, 2 Pu at 2.87 Å and 3 Cs (2 at 3.48 and 1 at 3.53 Å)"}, "lowest_mixture_of_other_formulas": [{"formula": "Cs2ThS3", "space_group": "C2/m", "share_of_atoms": 0.75, "formation_energy_eV_per_atom": -1.94, "structure_is_by_analogy": true}, {"formula": "PuS", "space_group": "R-3m", "share_of_atoms": 0.25, "formation_energy_eV_per_atom": -2.178, "structure_is_from": "the Materials Project"}], "energy_above_that_mixture_meV_per_atom": 26}, "structure": {"cell": {"a": 7.244, "b": 4.185, "c": 8.391, "beta": 106.66}, "sites": [["Cs", "1a", 0, 0, 0], ["Cs", "1e", 0.5, 0.5, 0], ["Th", "1f", 0, 0.5, 0.5], ["Pu", "1g", 0.5, 0, 0.5], ["S", "2m", 0.2245, 0, 0.6883], ["S", "2n", 0.2634, 0.5, 0.3139]], "relaxed_in": "r²SCAN+rVV10", "before_relaxation": {"source": "a calculated one from the Alexandria database", "space_group": "P2/m", "cell": {"a": 7.276, "b": 4.221, "c": 8.45, "beta": 106.8}, "sites": [["Cs", "1a", 0, 0, 0], ["Cs", "1e", 0.5, 0.5, 0], ["Th", "1f", 0, 0.5, 0.5], ["Pu", "1g", 0.5, 0, 0.5], ["S", "2m", 0.224, 0, 0.6857], ["S", "2n", 0.268, 0.5, 0.318]]}}, "notes_on_the_results": {"notes": ["Through its 6 S, Th shares edges with 2 Th and 4 Pu. Through its 6 S, Pu shares edges with 4 Th and 2 Pu. That count leaves out Cs.", "Spin–orbit coupling's change in the states at the Fermi level is so large that it may come from a sharp peak in the density of states, and is then unreliable."]}, "run_times": {"relaxation_and_ground_state": ["The learned potential PET-OMat, first guess at the structure, which DFT may not use (8 atoms): 8 s on 4 vCPUs (Intel Xeon).", "r²SCAN+rVV10 single point (8 atoms, 36 k-points, spin-polarised): 99 s on 4 vCPUs (Intel Xeon).", "r²SCAN+rVV10 single point, 21 runs (spin-polarised): from 18 s (8 atoms, 150 k-points, light settings) to 2.4 min (16 atoms, 180 k-points) on 16 vCPUs (Intel Xeon), summing to 22 min.", "r²SCAN+rVV10 relaxation, with its SCF unconverged (8 atoms, 160 k-points, spin-polarised, 2 steps): 3.8 min on 16 vCPUs (Intel Xeon).", "r²SCAN+rVV10 relaxation (8 atoms, 160 k-points, spin-polarised, 5 steps): 11 min on 16 vCPUs (Intel Xeon).", "r²SCAN+rVV10 single point with band energies (16 atoms, 180 k-points, bands at 157 k-points, spin-polarised): 1.8 min on 16 vCPUs (AMD EPYC).", "r²SCAN+rVV10 single point with density of states (16 atoms, 40 k-points, 320-point k-mesh for the density of states, spin-polarised): 87 s on 16 vCPUs (AMD EPYC).", "r²SCAN+rVV10+SOC single point with density of states (16 atoms, 40 k-points, 320-point k-mesh for the density of states): 28 min on 16 vCPUs (Intel Xeon).", "Together these used 18 vCPU-hours."]}}